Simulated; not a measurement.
{"formula": "Ag2CrO4", "space_group": "Fddd", "property": "band gap under pressure", "method": {"name": "r²SCAN, from cells of slightly less and more volume with the shape and atoms relaxed, at 0 K", "program": "dft", "known_error": "In our tests of r²SCAN on nine mostly stiff crystals without moments, the gap's dE/d ln V was on average 1.0 eV from the measured one and its dE/dP 7 meV per GPa, though a soft crystal's error per GPa can be many times that."}, "structure": {"origin_choice": 2, "cell": {"a": 6.415, "b": 9.897, "c": 12.155}, "sites": [["Ag", "16f", 0.125, 0.471, 0.125], ["Cr", "8a", 0.125, 0.125, 0.125], ["O", "32h", 0.0244, 0.2761, 0.4517]], "relaxed_in": "r²SCAN", "starting_structure": "a calculated one from the Open Quantum Materials Database"}, "values": {"gap_slope_with_pressure_meV_per_GPa": -44.7, "gap_slope_with_log_volume_eV": 2.46, "least_direct_gap_slope_with_log_volume_eV": 2.46, "hydrostatic_bulk_modulus_GPa": 55.1}, "measured": ["Measured on Ag2CrO4 (Pnma): bulk modulus 52 GPa (powder, 295 K, X-ray diffraction in a diamond-anvil cell to 3.5 GPa)."], "ground_state": {"method": "r²SCAN", "program": "dft", "energy_above_hull_meV_per_atom": 8, "band_gap_eV": 0.73, "magnetic_order": "none"}, "notes_on_the_results": {"notes": ["With 2% less and more volume (steps of 0.02 in ln V), and the shape and atoms relaxed, the pressure changes by +1.20 and −1.00 GPa, which is a bulk modulus of 55.1 GPa. Each 1% of volume changes a by 0.29%, b by 0.69% and c by 0.01%.", "The r²SCAN gap changes by −47 meV when squeezed and by +51 meV when stretched, so dE/d ln V is 2.46 eV and dE/dP is −44.7 meV per GPa.", "The gap stays direct, so the least direct gap has nearly the same slope.", "The remaining notes are on the crystal's structure and ground state.", "The crystal lies 8 meV per atom above another structure of this formula, one built by analogy with a form of Ag₂MoO₄, in space group Fd-3m.", "Another structure of this formula, a measured one (COD 1509782) in space group Pnma, lies 6 meV per atom below the crystal.", "At its size, the gap in r²SCAN is typically 20 to 40% too narrow, by our tests, and can be under half the real one."]}, "run_times": {"this_property": ["r²SCAN relaxation in a fixed cell, 8 runs (14 atoms, 180 k-points): from 5 s (1 step) to 19 s (3 steps) on 16 vCPUs, summing to 98 s.", "r²SCAN single point with band energies, 3 runs (14 atoms, bands at 51 k-points): from 14 s to 17 s (both of those: 135 k-points) on 4 vCPUs (Intel Xeon), summing to 46 s.", "Together these used 29 vCPU-minutes."]}}